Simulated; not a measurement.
{"formula": "GaBr3", "space_group": "P2_1/c", "property": "Bader charges", "method": {"name": "r²SCAN+rVV10, with Bader's analysis of the density", "program": "our DFT code", "known_error": "In our tests on over 100 crystals, our DFT code's and VASP's mean charges of an element differed by 0.01 e in the median, and by about 0.3 e at most, in perchlorates, where our DFT code's match a calculation with all the electrons."}, "notes": ["A Bader charge is not an oxidation state: in a salt it's usually smaller, and in an alloy it also counts how the atoms share the space.", "Our own script averages the atoms' charges, and gives any maximum of the density on a bond between two like atoms of a non-metal or metalloid to those atoms.", "The remaining notes are on the crystal's structure and ground state.", "In a crystal of molecules, the gap in r²SCAN+rVV10 was typically 35 to 45% narrower than by G₀W₀ in our tests."], "caution": "The crystal's structure or ground state is in some doubt; see the notes after the results.", "values": {"mean_charges_e": {"Ga": 1.39, "Br": -0.46}, "mean_basin_volumes_Å3": {"Ga": 13.2, "Br": 37.7}}, "structure": {"cell": {"a": 8.793, "b": 5.536, "c": 10.9, "beta": 107.8}, "sites": [["Ga", "4e", 0.2019, 0.0016, 0.0498], ["Br", "4e", 0.0008, 0.7271, 0.3831], ["Br", "4e", 0.3307, 0.2447, 0.4516], ["Br", "4e", 0.3318, 0.7506, 0.712]], "relaxed_in": "r²SCAN+rVV10", "starting_structure": "a measured one from the Crystallography Open Database"}, "ground_state": {"method": "r²SCAN+rVV10", "program": "our DFT code", "energy_above_hull_meV_per_atom": 0, "magnetic_order": "none"}, "notes_on_the_results": {"notes": ["The remaining notes are on the crystal's structure and ground state.", "Only estimates put some other structures of this formula higher, so one may still be lower. They rest partly on a stored DFT result in our DFT code's r²SCAN+D4, shifted by a fit to the scale of our DFT code's r²SCAN+rVV10, and partly on a structure that a learned potential relaxed, and DFT didn't."]}, "run_times": {"this_property": ["Our DFT code, r²SCAN+rVV10 single point with Bader charges (16 atoms, 80 k-points): 14 s on 16 vCPUs (AMD EPYC)."]}}